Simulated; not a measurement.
{"formula": "Cs2Li2US4", "space_group": "C2/m", "property": "band gap", "method": {"name": "HSE06, without phonons or spin–orbit coupling", "program": "dft", "known_error": "We have no test on such magnets, and in our tests on four magnetic dioxides of actinides HSE06 missed the measured gap by 0.3 eV on average."}, "notes": ["The least direct gap is taken within one spin.", "HSE06 with spin–orbit coupling isn't set up here for magnets.", "Spin–orbit coupling, which is left out, splits a partly filled f shell, and may change this gap markedly.", "Coordinates of k are in the reciprocal axes of the conventional cell.", "The remaining notes are on the crystal's structure and ground state.", "A partly filled 5f shell has several states in r²SCAN, and a calculation can end in one that is up to 0.1 eV per atom above the lowest, with another gap and another ranking of the magnetic orders.", "The ground state's moments on uranium are the spins alone, without the orbital moments that spin–orbit coupling brings. The real moments on uranium, and their order, may be quite different, or they may vanish.", "r²SCAN puts the filled 5f levels of uranium too high and the empty ones too low, so the real gap may be much wider than r²SCAN's.", "The ground state's two gaps alone don't show whether spin–orbit coupling has inverted the bands.", "r²SCAN+rVV10 can choose the wrong magnetic order, or give one to a crystal that really has none."], "caution": "Some of these results are doubtful; see the notes after them.", "structure": {"cell": {"a": 14.991, "b": 4.16, "c": 7.899, "beta": 108.64}, "sites": [["Cs", "4i", 0.1398, 0, 0.5625], ["Li", "4i", 0.3195, 0, 0.0154], ["U", "2a", 0, 0, 0], ["S", "4i", 0.1889, 0, 0.1446], ["S", "4i", 0.4821, 0, 0.2166]], "relaxed_in": "r²SCAN+rVV10", "starting_structure": "a calculated one from the Alexandria database"}, "values": {"band_gap_eV": 2.63, "gap_type": "indirect", "valence_top_at": "Γ", "conduction_bottom_at": "zone-boundary point k = (1, 0, 0)", "least_direct_gap_eV": 2.68, "least_direct_gap_at": "Γ", "band_gap_with_spin_orbit_eV": null}, "ground_state": {"method": "r²SCAN+rVV10", "program": "dft", "energy_above_hull_meV_per_atom": 0, "band_gap_eV": 0.66, "band_gap_with_spin_orbit_eV": 0.39, "magnetic_order": "ferromagnetic", "kind_of_order_is_decided_in_this_method": false}, "notes_on_the_results": {"notes": ["Both edges belong to the majority spin.", "HSE06's state is the lower of two that were found with the d or f orbitals filled differently, by 1 meV per atom.", "The remaining notes are on the crystal's structure and ground state.", "The magnetic order is undecided, since the lowest states are too close to rank with confidence."]}, "run_times": {"this_property": ["HSE06 single point with band energies, 2 runs (9 atoms, 36 k-points, bands at 6 k-points, spin-polarised): 3.3 to 6.8 min each on 16 vCPUs (Intel Xeon).", "PBEsol+U single point, 2 runs (9 atoms, 12 k-points, spin-polarised): 10 to 47 s each on 4 vCPUs (Intel Xeon).", "PBEsol+U search for the lowest filling of the orbitals (9 atoms, 12 k-points, spin-polarised, light settings): 2.2 min on 4 vCPUs (Intel Xeon).", "Together these used 2.9 vCPU-hours."]}}